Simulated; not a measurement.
{"material": "amorphous HfO₂", "defect": "B in place of Hf", "method": "These results are calculated by density functional theory, in the hybrid HSE06 unless a key names another functional. The film is modelled by 6 periodic cells, with no surface, which were chosen from 12 for a low energy and a wide gap. First the learned potential PET-MAD-S 1.6 quenched them from the melt at about 70 K/ps, with springs to keep hot anions from pairing. r²SCAN then aged each by keeping whichever of over 100 local disturbances lowered it, and r²SCAN+rVV10 relaxed it to zero stress. Plain r²SCAN then relaxed its atoms once more. Each site is a random Hf atom of a cell. The film only relaxes about the defect, and isn't melted or annealed with it, so an impurity that was there during growth may be bonded otherwise. Our plane-wave PAW DFT code relaxed each charge at fixed volume and spin, first in r²SCAN (500 eV) from distorted starts and from the neighbouring charges' structures, and then in HSE06 (450 eV) from the best of those, at Γ. Spin–orbit coupling and zero-point motion are left out. Charged cells have Kumagai and Oba's correction, and vertical levels that of Gake et al., both in our own code, with the film's dielectric constants from perturbation theory in r²SCAN, at Γ in one to three of its cells.", "known_error": "In our tests, mostly on vacancies, H and main-group guests in oxides and nitrides, a site's thermodynamic level in HSE06 moved by 0.05 eV in VASP at the same structures (root mean square), by 0.2 in a cell four times as large, and by 0.2 with 60% more starts, which moved a mean of six sites by 0.1. Most hardly moved, and a few by 1 eV or more. Those starts moved HSE06's vertical levels by 0.4 eV, and formation energies in both HSE06 and r²SCAN by 0.2, apart from two sites in Si₃N₄. Where we compared them, HSE06's gaps of such cells lay from about 1.5 eV under measured ones (SiO₂ and AlN) to about 1 over (Nb₂O₅), so whether a level near an edge is in a real film's gap isn't settled.", "check_against_measurements": "In HSE06, eleven vertical levels in amorphous oxides were 0.9 eV from measured absorption, photoemission and detrapping energies (root mean square), which misses our bar of 0.6, though an absorption also has the attraction that these leave out. The error in a change was 1.2 eV, against 2.1 for predicting none. HSE06's thermodynamic levels in two silicate glasses failed against redox potentials in melts: under 80% of pairs were in order, and changes were worse than predicting none. A melt compensates each charge and these cells don't, and the errors follow the defect's charge, by about 1 eV for each unit.", "definitions": "A level is the Fermi level at which two relaxed charges are equal in energy, whatever barrier lies between them. A vertical level keeps the atoms of its first charge, and has no attraction between electron and hole. Each method's edges are its own highest filled and lowest empty levels of the same cell with nothing added. They can be tail states, and they and the film's own traps can lie on the miscoordinated atoms that a fast quench leaves. U is the level at which a charge gains an electron less that at which it loses one. It is given only at sites where every carrier is on or beside the defect, and the spin on the B changes in both steps with no bond between anions made or broken, so its mean needn't be the difference of the mean levels. A carrier counts as spread if under about half of it lies in a sphere of 15 atoms' volume. So small a cell can't hold a shallow, hydrogen-like state. A state with no unpaired electron is spin-restricted. Each method has its own state of each charge, which is the lowest that it found, except that one with a spread carrier has to be 0.7 eV lower to count, and one with a carrier trapped elsewhere 0.5 eV. Charges that weren't tried can be lower, as the film itself can trap further carriers. A bond is any contact within 0.45 Å of the covalent radii's sum that no third atom bridges at over 80°. Formation energies have the Fermi level at the method's own valence edge, and exchange atoms with α-rhombohedral B and hcp Hf. They leave out what the glass itself gained, where undoing the defect shows a gain. If the B held all the change, its formal valence would be the charge plus 4. An atom's spin or share is that in its Voronoi cell.", "charges_tried": ["0", "−1"], "site": "5 of 6", "place_angstrom": [9.4, 3.11, 7.99], "bonds_of_the_Hf_that_was_there_in_r2scan": "O at 1.98, O at 2.00, O at 2.06, O at 2.08, O at 2.11, O at 2.69 Å", "the_host_cells_atoms_by_number_of_bonds_in_r2scan": {"Hf": {"5": 1, "6": 17, "7": 16, "8": 1, "9": 1}, "O": {"2": 2, "3": 48, "4": 22}}, "structure_before_relaxing_made_from_the_r2scan_host": {"lattice_angstrom": [[11.121, 0.202, -0.323], [0.203, 11.042, -0.149], [-0.323, -0.149, 10.817]], "positions_angstrom": {"Hf1": [4.98, 5.27, 3.17], "Hf2": [10.66, 5.91, 9.07], "Hf3": [10.78, 9.32, 4.62], "Hf4": [8.72, 0.39, 9.89], "Hf5": [2.32, 7.56, 9.04], "Hf6": [1.1, 0.61, 3.82], "Hf7": [5.89, 2.84, 9.09], "Hf8": [2.0, 3.44, 8.98], "Hf9": [10.93, 4.09, 4.29], "Hf10": [3.6, 10.79, 1.56], "Hf11": [7.27, 9.58, 3.83], "Hf12": [7.41, 6.51, 8.43], "Hf13": [3.95, 2.83, 0.96], "Hf14": [3.06, 3.45, 5.33], "Hf15": [5.07, 8.08, 0.46], "Hf16": [4.77, 7.04, 6.09], "Hf17": [9.9, 5.91, 1.85], "Hf18": [1.32, 6.04, 6.31], "Hf19": [1.15, 1.34, 0.29], "Hf20": [9.69, 2.65, 1.61], "Hf21": [2.74, 8.35, 3.7], "Hf22": [10.43, 8.99, 8.41], "Hf23": [6.66, 0.23, 1.15], "Hf24": [2.11, 5.66, 0.87], "Hf25": [8.87, 1.4, 5.24], "Hf26": [3.83, 10.67, 5.91], "Hf27": [0.79, 0.04, 7.75], "Hf28": [7.2, 9.42, 6.94], "Hf29": [5.41, 1.33, 4.02], "Hf30": [8.52, 8.48, 0.38], "Hf31": [6.93, 5.32, 0.62], "Hf32": [4.43, 10.72, 9.2], "Hf33": [6.43, 3.91, 5.71], "Hf34": [0.59, 8.79, 1.26], "Hf35": [8.18, 6.65, 5.09], "O36": [8.67, 4.35, 1.07], "O37": [10.14, 7.97, 1.64], "O38": [5.57, 1.1, 10.1], "O39": [9.6, 5.77, 3.84], "O40": [1.12, 7.64, 5.08], "O41": [0.56, 7.69, 10.29], "O42": [5.56, 6.47, 1.66], "O43": [5.19, 10.17, 0.38], "O44": [9.01, 8.42, 4.2], "O45": [1.25, 2.38, 4.8], "O46": [3.94, 3.25, 9.78], "O47": [5.96, 7.8, 7.59], "O48": [0.91, 9.47, 3.23], "O49": [6.46, 4.76, 9.46], "O50": [1.7, 5.43, 9.55], "O51": [2.92, 0.15, 7.9], "O52": [0.31, 6.98, 7.92], "O53": [10.58, -0.02, 9.11], "O54": [3.12, 10.57, 3.61], "O55": [3.07, 6.75, 7.3], "O56": [9.07, 7.45, 9.44], "O57": [3.5, 6.95, 0.02], "O58": [9.49, 2.67, 3.74], "O59": [3.82, 1.52, 5.39], "O60": [0.0, 3.83, 8.78], "O61": [4.81, 3.33, 3.99], "O62": [5.56, 10.47, 4.6], "O63": [1.73, 7.18, 2.15], "O64": [0.06, 5.55, 0.54], "O65": [4.97, 1.23, 2.02], "O66": [7.13, 9.21, 1.81], "O67": [4.55, 5.03, 5.66], "O68": [10.21, 1.58, 6.78], "O69": [8.44, 3.38, 6.28], "O70": [6.57, 8.01, 5.03], "O71": [6.51, 7.24, 10.26], "O72": [10.36, 2.31, -0.39], "O73": [5.53, 10.49, 7.42], "O74": [10.8, 5.14, 6.0], "O75": [7.87, 2.03, 8.84], "O76": [2.0, 3.34, 0.27], "O77": [7.16, 0.42, 3.14], "O78": [8.53, 7.67, 6.91], "O79": [7.39, 10.06, 10.35], "O80": [1.75, 4.89, 4.66], "O81": [3.7, 8.69, 5.56], "O82": [8.36, -1.0, 8.35], "O83": [6.99, 5.67, 6.59], "O84": [2.42, 1.56, 2.18], "O85": [3.38, 4.58, 2.01], "O86": [4.05, 6.82, 4.01], "O87": [1.18, 1.61, 9.02], "O88": [6.84, 5.29, 4.09], "O89": [5.77, 3.83, 1.31], "O90": [3.92, 8.78, 2.04], "O91": [2.39, 3.99, 7.09], "O92": [8.87, 5.04, 8.53], "O93": [8.27, 1.39, 0.86], "O94": [10.12, 9.84, -0.04], "O95": [8.08, 10.58, 5.48], "O96": [11.11, 1.24, 1.8], "O97": [1.44, 9.28, 8.47], "O98": [1.82, 10.35, 0.72], "O99": [5.49, 3.0, 7.24], "O100": [10.67, 9.74, 6.53], "O101": [1.69, 10.79, 5.66], "O102": [6.91, 2.06, 5.01], "O103": [10.45, 11.26, 4.11], "O104": [3.31, 0.96, -0.1], "O105": [8.13, 6.72, 1.45], "O106": [3.96, 8.71, 9.39], "O107": [11.02, 4.19, 2.27], "B108": [9.4, 3.11, 7.99]}}, "gap_in_hse06_ev": 5.72, "gap_in_r2scan_ev": 4.56, "levels": [{"charges": "0/−1", "above_valence_edge_in_hse06_ev": 1.34, "below_conduction_edge_in_hse06_ev": 4.38, "above_valence_edge_in_r2scan_ev": 0.67, "notes_on_hse06": ["Here a carrier lies mainly on the film's atoms beyond the defect's first neighbours at charge 0, in a trap that the film has anyway or that the defect made."]}], "states_in_hse06": [{"charge": "0", "unpaired_electrons": 1, "carriers": "some trapped elsewhere in the film", "lowest_of_the_charges_tried_at_fermi_levels": "below 1.34 eV", "formation_energy_in_r2scan_ev": 5.83, "bonds_of_the_added_B": "O at 1.36, O at 1.37, O at 1.38 Å", "atoms_with_most_spin": [{"atom": "O74", "spin": 0.65, "from_the_added_atom_angstrom": 2.8, "bonds": "Hf at 2.12, Hf at 2.12, Hf at 2.29 Å"}, {"atom": "O39", "spin": 0.29, "from_the_added_atom_angstrom": 3.1, "bonds": "Hf at 2.04, Hf at 2.21, Hf at 2.22 Å"}], "other_minima": [{"uncorrected_energy_over_this_in_hse06_ev": 0.41, "unpaired_electrons": 1}], "unpaired_electrons_tried_in_either_method": [1], "starts": {"HSE06": 4, "r²SCAN": 11}, "largest_force_ev_per_angstrom": 0.023, "relaxed_positions_of_atoms_that_moved_over_0.15_angstrom": {"Hf3": [10.69, 9.0, 4.47], "Hf4": [8.65, 0.65, 9.74], "Hf6": [1.06, 0.46, 3.84], "Hf7": [6.06, 2.83, 9.06], "Hf8": [2.26, 3.2, 9.04], "Hf9": [10.8, 3.81, 4.47], "Hf11": [7.13, 9.48, 3.78], "Hf18": [1.07, 6.17, 6.31], "Hf19": [1.17, 1.42, 0.45], "Hf22": [10.18, 9.06, 8.22], "Hf25": [8.93, 1.05, 5.17], "Hf27": [0.64, 0.17, 7.69], "Hf28": [6.99, 9.41, 6.93], "Hf29": [5.61, 1.35, 4.11], "Hf34": [0.74, 8.69, 1.19], "O39": [9.79, 5.72, 3.97], "O40": [1.3, 7.65, 5.0], "O41": [0.85, 7.24, 10.49], "O44": [8.79, 8.32, 4.0], "O46": [4.08, 3.24, 9.92], "O47": [5.81, 7.82, 7.73], "O49": [6.68, 4.76, 9.52], "O50": [1.43, 5.0, 9.35], "O51": [2.79, 0.27, 7.92], "O52": [0.2, 7.0, 8.08], "O53": [10.3, 0.05, 8.77], "O55": [2.86, 6.7, 7.23], "O56": [9.02, 7.2, 9.54], "O57": [3.62, 6.71, -0.25], "O58": [9.41, 2.47, 3.76], "O60": [-0.26, 4.42, 6.85], "O61": [5.03, 3.33, 4.03], "O63": [1.82, 7.04, 2.18], "O64": [0.06, 5.35, 0.62], "O67": [4.44, 5.02, 5.54], "O68": [10.36, 1.6, 6.34], "O69": [8.64, 4.34, 5.87], "O70": [6.5, 8.04, 5.17], "O72": [10.36, 2.2, -0.24], "O73": [5.36, 10.53, 7.39], "O74": [10.24, 7.03, 5.54], "O75": [7.79, 1.99, 8.66], "O78": [8.38, 7.72, 7.06], "O79": [7.74, 10.15, 10.57], "O80": [1.53, 4.79, 4.96], "O82": [8.11, -1.01, 8.37], "O83": [6.67, 5.79, 6.64], "O86": [4.19, 6.91, 3.99], "O87": [0.99, 1.7, 9.11], "O89": [5.79, 3.93, 1.45], "O90": [3.8, 8.76, 1.87], "O91": [2.61, 3.42, 7.14], "O92": [9.12, 5.05, 8.1], "O93": [8.09, 1.62, 0.8], "O94": [10.39, 9.48, -0.38], "O95": [7.98, 10.42, 5.46], "O97": [1.22, 9.29, 8.53], "O99": [5.56, 3.16, 7.27], "O100": [10.59, 9.69, 6.33], "O102": [7.09, 2.11, 5.23], "O103": [10.38, 10.95, 3.93], "O106": [3.8, 8.79, 9.41], "O107": [10.95, 4.06, 2.46], "B108": [9.52, 4.62, 6.87]}}, {"charge": "−1", "unpaired_electrons": 0, "lowest_of_the_charges_tried_at_fermi_levels": "above 1.34 eV", "formation_energy_in_r2scan_ev": 6.51, "correction_included_in_hse06_ev": 0.36, "bonds_of_the_added_B": "O at 1.36, O at 1.37, O at 1.38 Å", "other_minima": [{"uncorrected_energy_over_this_in_hse06_ev": 0.42, "unpaired_electrons": 0}], "unpaired_electrons_tried_in_either_method": [0], "starts": {"HSE06": 2, "r²SCAN": 9}, "largest_force_ev_per_angstrom": 0.025, "relaxed_positions_of_atoms_that_moved_over_0.15_angstrom": {"Hf3": [10.72, 8.99, 4.53], "Hf4": [8.65, 0.64, 9.74], "Hf6": [1.04, 0.46, 3.84], "Hf7": [6.07, 2.82, 9.05], "Hf8": [2.27, 3.21, 9.03], "Hf9": [10.75, 3.84, 4.43], "Hf11": [7.13, 9.48, 3.78], "Hf18": [0.98, 6.23, 6.3], "Hf19": [1.16, 1.4, 0.43], "Hf22": [10.19, 9.07, 8.22], "Hf25": [8.95, 1.05, 5.18], "Hf27": [0.64, 0.17, 7.69], "Hf28": [7.0, 9.4, 6.92], "Hf29": [5.6, 1.36, 4.1], "Hf34": [0.74, 8.67, 1.21], "O39": [9.61, 5.55, 3.87], "O40": [1.37, 7.71, 5.02], "O41": [0.87, 7.22, 10.52], "O44": [8.8, 8.34, 3.96], "O46": [4.09, 3.23, 9.91], "O47": [5.81, 7.82, 7.73], "O49": [6.66, 4.75, 9.51], "O50": [1.44, 5.0, 9.34], "O51": [2.79, 0.26, 7.92], "O52": [0.21, 7.0, 8.15], "O53": [10.34, 0.05, 8.82], "O55": [2.85, 6.72, 7.23], "O56": [9.01, 7.16, 9.57], "O57": [3.63, 6.69, -0.25], "O58": [9.41, 2.45, 3.75], "O60": [-0.28, 4.46, 6.84], "O61": [5.03, 3.33, 4.02], "O63": [1.84, 7.04, 2.2], "O64": [0.08, 5.32, 0.62], "O67": [4.42, 5.02, 5.53], "O68": [10.36, 1.61, 6.37], "O69": [8.63, 4.28, 5.9], "O70": [6.54, 8.05, 5.18], "O72": [10.37, 2.21, -0.25], "O73": [5.37, 10.53, 7.38], "O74": [10.29, 7.18, 5.52], "O75": [7.8, 1.98, 8.65], "O78": [8.39, 7.73, 7.1], "O79": [7.74, 10.12, 10.57], "O80": [1.48, 4.82, 4.97], "O82": [8.13, -0.99, 8.36], "O83": [6.68, 5.79, 6.64], "O86": [4.21, 6.93, 4.0], "O87": [0.99, 1.71, 9.1], "O89": [5.79, 3.92, 1.44], "O90": [3.81, 8.76, 1.87], "O91": [2.61, 3.39, 7.12], "O92": [9.11, 5.04, 8.12], "O93": [8.1, 1.59, 0.79], "O94": [10.39, 9.45, -0.38], "O95": [7.99, 10.42, 5.45], "O97": [1.24, 9.28, 8.53], "O99": [5.56, 3.15, 7.26], "O100": [10.6, 9.79, 6.37], "O102": [7.09, 2.11, 5.21], "O103": [10.39, 10.96, 3.95], "O106": [3.8, 8.78, 9.41], "O107": [10.97, 4.02, 2.41], "B108": [9.51, 4.6, 6.88]}}]}